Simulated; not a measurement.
{"formula": "CuBC4N4", "space_group": "P-43m", "property": "orbital make-up of the electronic states", "method": {"name": "r²SCAN, with Löwdin's projections of the states", "program": "our DFT code", "known_error": "In our tests on 61 crystals, our DFT code and VASP agreed within 0.05 eV on a centre and 1 point on a share nine times in ten, but another choice of orbitals often changes a share by 10 to 60% of itself, and typically moves a centre by 0.1 eV, or by 0.3 for an early metal's d and 0.7 for a metal's p."}, "notes": ["Our DFT code projects the states on free atoms' orbitals, made orthogonal by Löwdin's method, and our own script averages over energy, so counts and shares are approximate.", "A shell's centre is the mean energy of the middle 80% of its filled states, over all its element's atoms, and its marks are the means around their 10% and 90% points. Its count includes its share of the bonds, so a formally empty shell has one too.", "What a shell has below the lowest energy that is counted, as in the 2s bands of N, O and F, is left out, so its count can be short.", "Energies are from the valence-band top, and states are counted down to −12 eV. A shell may have gaps between its marks, so its centre is a mean and needn't be a level. Weight in a distant band can pull a mark far out, and the centre too.", "The shares of the highest filled and the lowest empty state are means over any states that are degenerate with them. Those within 0.3 eV can differ, since a flatter band nearby can outweigh that state.", "The rest of the states lies in shells that aren't named, such as most elements' outer s, or in no orbital, as between the atoms. Most metals' empty p shells aren't projected on, so their neighbours' counts and shares take in part of that weight.", "The remaining notes are on the crystal's structure and ground state.", "The gap in r²SCAN is typically 20 to 30% too narrow, by our tests."], "values": {"filled_shells": {"Cu 3d": {"electrons_per_atom": 9.6, "centre_eV": -0.57, "lower_mark_eV": -3.8, "upper_mark_eV": -0.1}, "B 2p": {"electrons_per_atom": 2.3, "centre_eV": -7.67, "lower_mark_eV": -8.7, "upper_mark_eV": -5.4}, "C 2p": {"electrons_per_atom": 2.3, "centre_eV": -4.76, "lower_mark_eV": -8.1, "upper_mark_eV": -2.6}, "N 2p": {"electrons_per_atom": 3.6, "centre_eV": -4.82, "lower_mark_eV": -7.3, "upper_mark_eV": -3.6}}, "shares_within_0.3_eV_of_the_valence_band_top_percent": {"Cu 3d": 80, "N 2p": 7, "C 2p": 6, "the rest": 7}, "shares_within_0.3_eV_of_the_conduction_band_bottom_percent": {"C 2p": 39, "N 2p": 37, "B 2p": 5, "Cu 3d": 4, "the rest": 16}, "shares_of_the_highest_filled_state_percent": {"Cu 3d": 80, "N 2p": 8, "C 2p": 5, "B 2p": 1, "the rest": 7}, "shares_of_the_lowest_empty_state_percent": {"C 2p": 38, "N 2p": 35, "B 2p": 5, "Cu 3d": 5, "the rest": 18}}, "structure": {"cell": {"a": 5.385}, "sites": [["Cu", "1a", 0, 0, 0], ["B", "1b", 0.5, 0.5, 0.5], ["C", "4e", 0.3303, 0.3303, 0.3303], ["N", "4e", 0.2067, 0.2067, 0.2067]], "relaxed_in": "r²SCAN", "starting_structure": "a measured one from the Crystallography Open Database"}, "ground_state": {"method": "r²SCAN", "program": "our DFT code", "energy_above_hull_meV_per_atom": 492, "magnetic_order": "none"}, "run_times": {"this_property": ["Our DFT code, r²SCAN single point with density of states (10 atoms, 5×5×5 k-mesh, 11×11×11 k-mesh for the density of states): 7 s on 16 vCPUs (AMD EPYC)."]}}